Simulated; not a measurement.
{"property": "XPS core-level shifts at a defect", "host": "zinc-blende GaSb", "formula": "GaSb", "space_group": "F-43m", "defect": "Ga on a site of Sb next to Zn on a site of Ga", "symbol": "Ga_Sb–Zn_Ga(-1)", "charge": -1, "series": ["Core-level shifts of Zn in zinc-blende GaSb", "Core-level shifts of the host's atoms around a guest on a site of Ga next to Ga on a site of Sb in zinc-blende GaSb"], "method": "Every value is calculated by DFT, and not measured, in the plane-wave PAW program VASP 6.6.1. The cell has 216 sites, on a lattice from r²SCAN in our DFT code, with one mean-value k-point, a cutoff of 410 eV, a finer grid for the density than usual and the PAW files Ga_GW, Sb_d_GW and Zn. The Ga that gets a hole has Ga_d_GW instead, whose d shell is in the valence, both with the hole and without, but not in the relaxation or the table of atoms. The start is the lowest state of this charge in an earlier search of many sites, shapes and spins, in r²SCAN and HSE06. Its relaxation is in the meta-GGA r²SCAN, as a closed shell. That state's bonds, charges and core levels are used to choose at most three atoms, within 5.5 Å of the defect. On that structure, r²SCAN, the screened hybrid HSE06 and the GGA PBEsol give each one's binding energy as the difference of two total energies (ΔSCF), without and with a whole core hole. Its electron leaves the cell, the valence electrons relax, and the atoms and the other core electrons are held. The hole has no spin, and there is no spin–orbit coupling. Such an energy holds a constant of the PAW file, so only its shift is given, from a reference in the same supercell. Our own code aligns each cell with the perfect one by its far atoms' core levels, and takes out the potential of a charged defect's images, as Kumagai and Oba's point charges (Phys. Rev. B 89, 195205) in the crystal's calculated static permittivity. Bader charges are from critic2, with the smooth valence density summed in the whole density's basins, so they can differ from all-electron ones. The warm-ups start from neutral atoms' density, which in a charged cell draws a harmless warning from VASP's mixer (BRMIX).", "definitions": "A positive shift is to a higher binding energy. It's that between two peaks of one sample, with one Fermi level, in the limit of few defects. A defect that moves the Fermi level also moves all the peaks together, which isn't counted. A charged defect's own potential is counted, with no screening by free carriers or by a nearby defect of the other sign. The initial-state part is from the Kohn–Sham core level in the ground state, and the screening part is the rest, which is negative where the electrons screen the hole better than at the reference. The final state is the one that an SCF with a closed shell reached, and there are no satellites, widths or intensities. Few atoms lie beside a dilute defect, so a shift doesn't show that its peak could be seen. A small v is a vacancy.", "lab_check": "This method missed its lab check, whose mark was a mean miss of 25%. On 36 shifts of a host's atom with one or two known bonds changed, r²SCAN's mean miss was 0.63 eV, or 56% of the measured shifts' mean size (59% in HSE06 and 52% in PBEsol). Of the 34 that were measured at 0.3 eV or more, it gave 33 the right sign and 1 almost no shift, but it gave the smaller shift of Si–H in silicon the wrong sign. All are lines of O, C, Si, Ge or As, so no metal's line was checked, and none was measured at a lone defect in a bulk crystal. They are of the same bond at a surface, at an interface or in a film, where its strain, screening and charge differ. Our shift was too large in 13 of the 14 where our defect was charged (mostly O–H), and too small in 15 of the 22 where it was neutral. On 6 shifts between two forms of a guest, mostly in heavily doped or implanted samples, r²SCAN's mean miss was 2.55 eV (89%), with every sign right. Most of that miss is from two shifts in SiO₂ between forms of opposite charge, which it made about 2.5 times too large.", "known_error": "In our tests in r²SCAN, a cell about twice as large moved 35 shifts at 16 charged defects by a mean 0.02 eV (1.5% of their mean size) and at most 0.08, and 12 shifts at 6 neutral ones by a mean 0.04 eV (6%) and at most 0.15, at a deep defect in silicon. A cutoff of 600 eV with harder PAW files for the light elements moved 20 shifts by a mean 0.01 eV (0.7%). Like atoms' core levels in the perfect cells differ by up to 0.04 eV, and mostly by under 0.01, so a shift of under 0.1 eV means little. Searching 61 defects again, with three times the random moves, found a lower state at 7 of their 183 stable charges (4%).", "notes": ["With one k-point, atoms that should be alike beside a deep defect in silicon can differ in their places and shifts, and the most shifted of them is the one given. This host's narrow gap probably gives it the same error."], "lines": [{"line": "Zn 2p", "atom": "Zn2", "which": "the defect's own Zn", "neighbours_in_r²SCAN": "3 Sb at 2.58 Å", "Bader_charge_in_r²SCAN_e": 0.28, "against": "the line of Zn_Ga(-1) in the same crystal", "shift_eV": {"r²SCAN": 0.44, "HSE06": 0.51, "PBEsol": 0.33}, "agreement_between_methods": "The three methods agree on the sign. They span 0.18 eV, or 42% of their mean size.", "parts_in_r²SCAN_eV": {"initial_state": 0.36, "screening": 0.08}, "alignment_and_images_included_in_r²SCAN_eV": -0.01, "reference_sites_in_r²SCAN": [{"neighbours": "4 Sb at 2.62 Å", "Bader_charge_e": 0.3}]}, {"line": "Ga 2p", "atom": "Ga1", "which": "part of the defect itself, on no site of Ga's own or sharing one", "neighbours_in_r²SCAN": "3 Ga at 2.43 Å", "Bader_charge_in_r²SCAN_e": 0.08, "against": "the line of Ga in the perfect crystal", "note": "With the hole the far atoms feel only part of the charge that they do of a hole in the perfect crystal (64% in r²SCAN and 58% in PBEsol). So some charge may have fallen towards that hole, or another final state may lie close by, and this shift is less sure.", "shift_eV": {"r²SCAN": -0.76, "HSE06": -0.68, "PBEsol": -0.72}, "agreement_between_methods": "The three methods agree on the sign. They span 0.08 eV, or 11% of their mean size.", "parts_in_r²SCAN_eV": {"initial_state": -0.58, "screening": -0.18}, "alignment_and_images_included_in_r²SCAN_eV": -0.17, "reference_sites_in_r²SCAN": [{"neighbours": "4 Sb at 2.65 Å", "Bader_charge_e": 0.31}]}, {"line": "Sb 3d", "atom": "Sb6", "which": "the Sb whose bonds the defect changes most, or one of several such, which is on or near a site of its own, 2.6 Å from the nearest part of the defect", "neighbours_in_r²SCAN": "1 Zn at 2.58 Å and 3 Ga at 2.64 to 2.66 Å", "Bader_charge_in_r²SCAN_e": -0.35, "against": "the line of Sb in the perfect crystal", "shift_eV": {"r²SCAN": -0.31, "HSE06": -0.31, "PBEsol": -0.29}, "agreement_between_methods": "The three methods agree on the sign. They span 0.02 eV, or 7% of their mean size.", "parts_in_r²SCAN_eV": {"initial_state": -0.32, "screening": 0.01}, "alignment_and_images_included_in_r²SCAN_eV": -0.17, "reference_sites_in_r²SCAN": [{"neighbours": "4 Ga at 2.65 to 2.66 Å", "Bader_charge_e": -0.31}]}], "structure_in_r²SCAN": {"shape": "One Ga lies 0.38 Å from a 4-fold site of Sb, with 3 Ga at 2.43 Å. One Zn lies 0.37 Å from a 4-fold site of Ga, with 3 Sb at 2.58 Å. Those two atoms are 3.41 Å apart.", "largest_force_eV_per_Å": 0.03, "triplet_above_the_closed_shell_at_this_structure_and_k_point_eV": 0.85, "references": {"Zn_Ga(-1)": "One Zn lies on a 4-fold site of Ga, with 4 Sb at 2.62 Å."}, "primitive_cell_Å": ["3.0663 -3.0663 0.0000", "-3.0662 0.0000 -3.0659", "3.0663 3.0663 0.0000"], "supercell_matrix": [[3, 6, 3], [3, 0, 3], [3, 0, -3]], "nearest_image_Å": 18.4}, "run_times": ["r²SCAN relaxation in VASP, with core levels and a triplet's single point, 2 runs (216 atoms): 8,690 to 19,872 s each on 16 vCPUs (AMD EPYC, Intel Xeon).", "r²SCAN relaxation of the perfect cell in VASP, with core levels (216 atoms): 5,455 s on 16 vCPUs (Intel Xeon).", "r²SCAN single point in VASP, and its Bader charges in critic2, 3 runs (216 atoms): 3,571 to 4,642 s each on 16 vCPUs (AMD EPYC, Intel Xeon).", "r²SCAN single points without a core hole and with each, in VASP, from a semilocal warm-up, 5 runs (216 atoms): 3,869 to 16,283 s each on 16 vCPUs (AMD EPYC, Intel Xeon).", "HSE06 single point without a core hole, in VASP, from a semilocal warm-up, 5 runs (216 atoms): 12,891 to 17,369 s each on 16 vCPUs (AMD EPYC, Intel Xeon).", "HSE06 single point with a core hole, in VASP, from a semilocal warm-up, 6 runs (216 atoms): 12,434 to 19,507 s each on 16 vCPUs (AMD EPYC, Intel Xeon).", "PBEsol single points without a core hole and with each, in VASP, from a semilocal warm-up, 5 runs (216 atoms): 2,411 to 12,860 s each on 16 vCPUs (AMD EPYC, Intel Xeon).", "PBEsol single point without a core hole, in VASP, from a semilocal warm-up (216 atoms): 2,911 s on 16 vCPUs (AMD EPYC)."]}